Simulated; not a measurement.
{"formula": "YRh2", "space_group": "Fd-3m", "property": "relaxed structure and ground state", "method": {"name": "PBE0", "program": "dft", "in_general": "The crystal is relaxed with density functional theory in a plane-wave PAW code, using PBE0, a hybrid functional with a quarter of exact exchange, with spin. DFT starts from a learned potential's guess (PET-MAD or PET-OMat) where that lies near the starting structure, and from the starting structure too where the guess goes far. A few collinear magnetic orders are tried wherever a moment survives, and the relaxation keeps the starting symmetry unless such an order lowers it. All this is at 0 K, for perfectly ordered crystals, without zero-point energy, spin–orbit coupling, a Hubbard U or long-range dispersion forces. Here r²SCAN relaxes each crystal first and searches its magnetic orders. PBE0 then relaxes it again on a coarser k-mesh, and its energy is corrected to the usual mesh by the change that r²SCAN shows between the two. In HSE06, where we tested it, that leaves an error of about 2 meV per atom in an insulator, and up to 20 in a metal. Where both functionals give a crystal no moments and a gap of over 0.15 eV, and r²SCAN shows that the coarser mesh displaces its structure, that is corrected in the same way."}, "notes": ["PBE0 began from r²SCAN's result, and ran on a coarser k-mesh. Its energy is corrected to the usual mesh by the change that r²SCAN shows between the two, which in a metal leaves it uncertain by 5 to 20 meV per atom."], "structure": {"origin_choice": 2, "cell": {"a": 7.472}, "sites": [["Y", "8a", 0.125, 0.125, 0.125], ["Rh", "16d", 0.5, 0.5, 0.5]], "relaxed_in": "PBE0", "starting_structure": "a measured one from the Crystallography Open Database", "before_relaxation": {"space_group": "Fd-3m", "origin_choice": 2, "cell": {"a": 7.488}, "sites": [["Y", "8a", 0.125, 0.125, 0.125], ["Rh", "16d", 0.5, 0.5, 0.5]]}}, "values": {"volume_Å3_per_atom": 17.38, "density_g_per_cm3": 9.38, "formation_energy_eV_per_atom": -0.873, "band_gap_eV": 0.0, "magnetic_order": "none"}, "measured": ["Measured at an unlisted temperature: a = 7.488 Å (Transactions of the American Society for Metals 53, 479, 1961; COD 1537870). The relaxed volume is 0.6% smaller."], "notes_on_the_results": {"notes": ["Relaxed YRh₂: space group Fd-3m, 6 atoms in the primitive cell, 17.38 Å³ per atom, 9.38 g/cm³", "Neighbours: Y has 12 Rh at 3.10 Å and 4 Y at 3.24 Å. Rh has 6 Rh at 2.64 Å and 6 Y at 3.10 Å [icosahedron].", "Formation energy: −0.873 eV per atom, from hcp Y (space group P6_3/mmc, ferromagnetic in the lowest state that our search found in PBE0, unlike the real metal) and fcc Rh (space group Fm-3m).", "Magnetism: no moments. No lower state with moments came from a search in r²SCAN, or from a start with high spins in PBE0.", "r²SCAN had relaxed the crystal to 17.57 Å³ per atom.", "Band gap (PBE0): none, so it is a metal."]}, "run_times": {"this_calculation": ["r²SCAN single point, 7 runs (6 atoms): from 10 s (5×5×5 k-mesh) to 19 s (5×5×5 k-mesh, spin-polarised) on 4 vCPUs (Intel Xeon), summing to 1.8 min.", "r²SCAN relaxation (6 atoms, 7×7×7 k-mesh, 5 steps): 23 s on 4 vCPUs (Intel Xeon).", "PBE0 single point, 3 runs (6 atoms, 5×5×5 k-mesh): from 18 s to 29 s (spin-polarised) on 16 vCPUs (AMD EPYC), summing to 73 s.", "PBE0 relaxation (6 atoms, 5×5×5 k-mesh, 4 steps): 44 s on 16 vCPUs (AMD EPYC).", "Together these used 40 vCPU-minutes."]}}